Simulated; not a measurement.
{"step": "SiH(CH3)3* → SiH(CH3)2* + CH3*", "covered_by": "acac*, 4 in the cell, or 2.5 a nm²", "abbreviations": {"acac": "acetylacetonate, C5H7O2"}, "face": "Ru(0001)", "about": "Part of a network of reactions for the thermal atomic layer deposition of Ru on itself. The slab was cut from the crystal at rev-vdW-DF2's lattice (a = 2.711, c = 4.276 Å), and is 6.4 Å thick, with its lowest 50% of atoms held. In rev-vdW-DF2's tests of this slab with Cl, CO and an adatom, a finer k-mesh than the energies' moved an energy of adsorption by up to 0.01 eV (0.5%), a wider cell (where the site was the same) by 0.01 eV (0.6%), and more held layers by 0.07 eV (3.3%), where the percentages are of those energies' mean size.", "method": "Plane-wave PAW DFT in our DFT code. rev-vdW-DF2 made the structures and vibrations, from starts that learned potentials proposed, and r²SCAN+rVV10, optB88-vdW and RPBE are single points on those structures. optB88-vdW is close kin to rev-vdW-DF2, so their agreement shows little. RPBE has no dispersion, so it binds large fragments too weakly, to the slab and to each other. A star marks what is adsorbed. Energies are electronic, with no zero-point energy unless they say so. PET-MAD ran with D3 dispersion. The slab is Ru100, with its lowest 50 atoms held, in a cell of 1.59 nm² by 27.5 Å, with a dipole correction. Its k-mesh is 2×2 shifted for structures and 3×3 shifted for energies, which are extrapolated from a Gaussian smearing of 0.2 eV. Each energy had a search for lower electronic states. rev-vdW-DF2's also tested for a magnet, and the other methods have spin only where it found one. In a bond or a structure the slab's atoms are marked (s) and the layer's (l), and z is from the slab's highest atom under the layer alone. Atoms count as bonded within 1.22 times the sum of their covalent radii plus 0.1 Å, and hollows of different stacking aren't told apart. Wavenumbers are with the slab held still, so by the reduced mass the stretch of a bond to one of its atoms is too low, by up to about half where that atom is much the lighter. The layer is held still too, so the stretch of a heavy atom's bond to one of its light atoms can be several times too low. The layer's copies are spectators, and whatever the equation names is added to them. Every structure has that same count, which stay whole on the slab but are arranged anew, and its energy is taken against the layer alone, as its own search arranged it, which needn't be the lowest way. What is added can squeeze the spectators into the rest of a small cell, which can cost more than on a wide face at this coverage. Only a metal atom that is added, bare or in a complex, may bond to spectators, and not if one of its ligands is their like. Any other bond to one counts as another species, and so as another step. Whether such a layer would form, or last at a process's temperature, isn't tested here. Each reactant and product is at its lowest found, in a cell of its own with the whole layer. But SiH(CH3)3* was sought by landing the free molecule, so a lower form may lie behind a barrier. A path may pass through such a form, and the values still count from the given one.", "the_layer_alone_in_rev-vdW-DF2": {"copies_by_their_bonds": {"C to 1 Ru (×2); O to 1 Ru (×2)": 2, "C to 1 Ru (×3); O to 1 Ru; O to 2 Ru": 1, "C to 1 Ru; H to 1 Ru (×2); O to 1 Ru (×2)": 1}}, "search": "The learned potential PET-MAD began 36 scans and 80 guesses with the bonds half made, tried tops in 112 further arrangements of the spectators, and refined the lowest. DFT tried 1 of its lowest paths, and a lower one may exist. Moves between sites, of the spectators too, are taken to be faster than the step.", "known_errors": ["Against 15 barriers of small molecules on Ru, Rh, Ir and NiAl, derived from measurements (three are those of functionals that match molecular beams, one of them RPBE), the mean absolute error was 0.41 eV (46% of the mean size) in rev-vdW-DF2, 0.50 (55%) in r²SCAN+rVV10, 0.35 (39%) in optB88-vdW and 0.16 (18%) in RPBE. On average rev-vdW-DF2 put the 7 from the gas 0.56 eV (77%) too low, the 5 splittings on the surface 0.29 eV (31%) too low and the 3 recombinations 0.28 eV (22%) too high. In rev-vdW-DF2, 29 differences between them of over 0.2 eV (0.87 on average) were 58% off, and 86% had the right sign. So rev-vdW-DF2 missed our pass mark (0.2 eV and 25%, with differences under 50% off and 85% right in sign). RPBE met it. Trends between faces are barely tested. No measured case had a halogen, a precursor or a large ligand, or was on Mo or a silicide.", "That check is of clean faces. Among spectators only two values were checked, water's binding among O on Ru and CO's barrier to burning among O on Rh (with 0.44 of a layer, against the measured 0.5), and the mean absolute error was 0.18 eV (20% of the mean size) in rev-vdW-DF2, 0.33 (37%) in r²SCAN+rVV10, 0.18 (21%) in optB88-vdW and 0.27 (30%) in RPBE. These are too few for a pass.", "A lower arrangement may exist. A fragment that is no step's reactant has seldom had such a start.", "Of 161 random states and tops on covered faces, a search twice as long from another seed found one lower by over 0.1 eV for 29 (18%), by 1.12 eV at most, and only a higher one for 25. It found one for 1 of the 2 that had none.", "In 14 random cases with no spin in the narrower cells, VASP's r²SCAN+rVV10 gave the saddles' heights over their two ends within 0.008 eV of this program's on average (1.0% of their mean size), and 0.04 eV at worst."], "outcome": "The top is a saddle that was converged on DFT's forces, with a negative curvature along its mode. DFT relaxations from its two sides gave the structures before and after it. Those could stop at 0.05 eV/Å, so either may be a shelf and no true minimum. It's the highest point of a path of several stages, not all of which DFT followed. The C–Si distance is already 2.51 Å in the minimum before this saddle, which is past what counts as a bond. ", "top_above_the_reactants_eV": {"covered": {"rev-vdW-DF2": 0.73, "r²SCAN+rVV10": 0.49, "optB88-vdW": 0.92, "RPBE": 1.94, "range": "1.45 eV, 142% of their mean size (0.43 eV without RPBE)"}, "clean": {"r²SCAN+rVV10": 0.55, "optB88-vdW": 1.02, "RPBE": 1.54}}, "top_above_the_free_molecule_eV": {"covered": {"rev-vdW-DF2": 0.28, "r²SCAN+rVV10": 0.04, "optB88-vdW": 0.25, "RPBE": 2.02, "range": "1.98 eV, 306% of their mean size (0.24 eV without RPBE)", "signs": "agree"}, "clean": {"r²SCAN+rVV10": -0.03, "optB88-vdW": 0.51, "RPBE": 1.89}}, "rise_of_the_top_from_the_clean_face_eV": {"r²SCAN+rVV10": 0.06, "optB88-vdW": -0.26, "RPBE": 0.13, "signs": "differ"}, "rates": {"about": "By transition-state theory, at kT/h over the highest in free energy of the top and the two sides, with no tunnelling, diffusion or count of equivalent paths. Where two fragments meet, a constant is per site, and is to be multiplied by both coverages. The adsorbate's atoms vibrate harmonically on a rigid slab, with imaginary modes and those under 50 cm⁻¹ raised to that, which understates the entropy of what is loosely bound. They leave out the layer's own vibrations and the entropy of its arrangements. The products apart have no energy here, so no rise to them is counted.", "°C": [200, 300, 400], "forward": {"rev-vdW-DF2_zero_point_change_to_the_top_eV": -0.07, "rev-vdW-DF2_prefactor_over_the_top_at_300_°C_per_s": "5.9e+09", "log10_rate_constant_per_s": {"rev-vdW-DF2": [2.8, 4.0, 4.8], "r²SCAN+rVV10": [5.3, 6.1, 6.6], "optB88-vdW": [0.8, 2.3, 3.4], "RPBE": [-10.1, -6.7, -4.3], "range": [15.4, 12.8, 10.9], "range_without_RPBE": [4.5, 3.8, 3.2]}}, "from_the_gas": {"about": "Of an ideal gas that is trapped at every collision, and then either leaves or takes this step, on 15 sites a nm². It assumes a free way to where the path begins, which may be a ready hole in the layer, so the real chance may be orders of magnitude lower.", "collisions_per_site_and_s_at_10_Pa": [9400.0, 8500.0, 7900.0], "log10_chance_per_collision_if_the_way_in_is_free": {"rev-vdW-DF2": [-9.1, -8.5, -8.1], "r²SCAN+rVV10": [-6.5, -6.4, -6.3], "optB88-vdW": [-8.8, -8.3, -7.9], "RPBE": [-27.6, -23.8, -21.1], "range": [21.1, 17.4, 14.8], "range_without_RPBE": [2.6, 2.1, 1.8]}}}, "in_rev-vdW-DF2": {"apart": {"SiH(CH3)3*": "it lies clear of the slab", "CH3*": "C to 3 Ru"}, "along_the_path": {"before": {"eV_against_the_top_on_the_structures_mesh": -0.38, "parting_C1–Si5_Å": 2.51, "bonded": "C to 2 Ru; H to 1 Ru (×2); Si to 3 Ru"}, "top": {"eV_against_the_top_on_the_structures_mesh": 0.0, "parting_C1–Si5_Å": 3.09, "bonded": "C to 3 Ru; H to 1 Ru (×2); Si to 3 Ru; C to 1 Ru"}, "after": {"eV_against_the_top_on_the_structures_mesh": -0.03, "parting_C1–Si5_Å": 3.2, "bonded": "C to 2 Ru; H to 1 Ru (×2); Si to 3 Ru; C to 1 Ru"}}, "at_the_top": {"bonds_to_the_slab_Å": {"C1–Ru(s)": [2.24, 2.25, 2.51], "H2–Ru(s)": [2.01], "Si5–Ru(s)": [2.42, 2.45, 2.71], "H6–Ru(s)": [1.74], "C11–Ru(s)": [2.53]}, "own_bonds_Å": {"C1–H2": 1.14, "Si5–H6": 1.65, "Si5–C7": 1.9, "Si5–C11": 1.9}, "bader_charge_e": -0.07, "bader_charges_e": {"C1": -0.36, "Si5": 1.97, "C7": -0.68, "C11": -0.74}, "work_function_eV": {"the_layer_alone": 3.63, "with_it": 3.36}, "wavenumbers_cm-1": "133 159 168 189 202 215 231 252 275 305 323 354 439 451 527 641 649 681 693 700 762 817 1194 1208 1239 1261 1285 1294 1381 1390 1400 1418 1641 2527 2688 2907 2939 2942 3001 3015 3034 3094", "to_the_nearest_spectators_Å": ["H3–H(l) 1.87", "H10–O(l) 2.18", "H13–O(l) 2.18"], "structure_Å": "C1 0.00 0.00 1.63; H2 1.07 0.34 1.85; H3 -0.65 0.66 2.21; H4 -0.10 -0.99 2.12; Si5 1.12 -2.87 1.88; H6 1.43 -4.47 1.59; C7 0.26 -2.95 3.57; H8 -0.05 -1.93 3.88; H9 1.00 -3.30 4.31; H10 -0.61 -3.60 3.56; C11 2.74 -2.03 2.43; H12 2.46 -1.21 3.11; H13 3.49 -1.54 1.75; H14 3.34 -2.78 2.98; Ru(s) 1.29 0.51 -0.14; Ru(s) -0.02 -1.87 -0.04; Ru(s) -1.39 0.49 -0.05; Ru(s) 2.70 -1.88 -0.09; Ru(s) 1.32 -4.22 -0.13; H(l) 0.24 1.87 3.32; O(l) -1.87 -4.20 1.89; O(l) 4.30 0.48 1.89"}}, "notes": ["Some of the clean face's values are from a cell of another width."], "doubts": ["The barrier to getting through the layer from the gas has no estimate here, and may be what limits this step.", "Some of these results are doubtful; see the notes after them."], "notes_on_the_results": {"doubts": ["On PET-MAD 32 of 112 starts of SiH(CH3)3* on the clean face broke up, so it may split as it lands. Its state is only the lowest that stayed whole.", "On a rigid slab the saddle has no imaginary mode, so its lowest one is left out of the rates."]}, "run_times": ["a search for a fragment's layers with the learned potential PET-MAD (226 atoms): 8,138 s on 16 vCPUs (AMD EPYC).", "anneals by molecular dynamics, and relaxations with a learned potential, and not DFT (156 atoms): 108 s on one shared H100.", "relaxations with a learned potential, and not DFT (156 atoms): 3 s on one shared H100.", "rev-vdW-DF2 relaxation of a slab in our DFT code, 4 runs (156 atoms): 301 to 1,219 s each on 16 vCPUs (AMD EPYC).", "a run of our DFT code that needed more memory, 2 runs (156 to 170 atoms): 382 to 1,190 s each on 16 vCPUs (AMD EPYC, Intel Xeon).", "rev-vdW-DF2 single point on a slab in our DFT code, with a search for lower electronic states, 2 runs (156 to 170 atoms): 546 to 925 s each on 32 vCPUs (AMD EPYC, Intel Xeon).", "a search for a fragment's poses with the learned potential PET-MAD (114 atoms): 899 s on 16 vCPUs (Intel Xeon).", "a search for a step's saddles with the learned potential PET-MAD, 2 runs (114 to 170 atoms): 2,611 to 11,967 s each on 16 vCPUs (AMD EPYC, Intel Xeon).", "a search for a fragment's poses among spectators with the learned potential PET-MAD (170 atoms): 1,501 s on 16 vCPUs (Intel Xeon).", "rev-vdW-DF2 search for a saddle and its ends in our DFT code, with the learned potential PET-MAD choosing the steps, 2 runs (170 atoms): 488 to 2,680 s each on 16 vCPUs (AMD EPYC, Intel Xeon).", "r²SCAN+rVV10 single point on a slab in our DFT code, with a search for lower electronic states, 2 runs (156 to 170 atoms): 544 to 1,266 s each on 16 vCPUs (AMD EPYC, Intel Xeon).", "optB88-vdW single point on a slab in our DFT code, with a search for lower electronic states, 2 runs (156 to 170 atoms): 219 to 303 s each on 16 vCPUs (AMD EPYC, Intel Xeon).", "RPBE single point on a slab in our DFT code, with a search for lower electronic states, 2 runs (156 to 170 atoms): 151 to 171 s each on 16 vCPUs (AMD EPYC, Intel Xeon).", "rev-vdW-DF2 single point on a slab in our DFT code, with a search for lower electronic states (156 atoms): 129 s on 16 vCPUs (AMD EPYC).", "rev-vdW-DF2 force constants of an adsorbate by finite differences in our DFT code, 3 runs (170 atoms): 1,078 to 2,636 s each on 16 vCPUs (AMD EPYC, Intel Xeon)."]}